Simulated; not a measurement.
{"formula": "La8CuZn2", "space_group": "C2/m", "property": "plasma frequency and Fermi velocity", "method": {"name": "r²SCAN", "program": "The DFT code and BoltzTraP2 26.3.1", "known_error": "In our tests on 28 metals, its plasma frequencies missed the measured ones by 13% in the median and were mostly too high, most of all in the magnets Fe and FeSn, at 1.7 and 2.6 times the measured."}, "notes": ["BoltzTraP2 interpolated the bands from 3630 irreducible k-points. The sums over the Fermi surface are at 300 K, without spin–orbit coupling. The plasma frequency is Drude's, unscreened. All electrons are taken to have one mean free path λ, which isn't calculated. Correlations that make electrons heavier are left out."], "values": {"plasma_frequency_eV": 2.28, "rms_fermi_velocity_1e5_m_per_s": 2.53, "resistivity_times_mean_free_path_1e-16_ohm_m2": 26.0, "lowest_plasma_frequency_eV": 1.85, "highest_plasma_frequency_eV": 2.65, "resistivity_times_mean_free_path_along_best_axis_1e-16_ohm_m2": 19.2, "resistivity_times_mean_free_path_along_worst_axis_1e-16_ohm_m2": 36.6}, "structure": {"cell": {"a": 18.867, "b": 5.253, "c": 6.91, "beta": 102.65}, "sites": [["La", "4i", 0.0893, 0, 0.4472], ["La", "4i", 0.1608, 0, 0.9598], ["La", "4i", 0.2962, 0, 0.6991], ["La", "4i", 0.4763, 0, 0.212], ["Cu", "2a", 0, 0, 0], ["Zn", "4i", 0.3125, 0, 0.2674]], "relaxed_in": "r²SCAN", "starting_structure": "a calculated one from the Alexandria database"}, "ground_state": {"method": "r²SCAN", "program": "dft", "energy_above_hull_meV_per_atom": 19, "magnetic_order": "none"}, "notes_on_the_results": {"notes": ["The plasma frequency is 2.65 eV along b, 2.27 at 10° from c and 1.85 at 10° from the normal to the bc plane, with a root mean square of 2.28. On their own k-mesh, these sums have 0.94 states per eV and atom at the Fermi level.", "The resistivity times λ is 19.2 × 10⁻¹⁶ Ω m² along b, 27.8 at 6° from c and 36.6 at 6° from the normal to the bc plane, with a harmonic mean of 26.0."]}, "run_times": {"this_property": ["r²SCAN single point with band energies, 11 runs (11 atoms, 144 k-points): from 16 s (bands at 69 k-points) to 77 s (bands at 1,332 k-points) on 16 vCPUs (AMD EPYC), summing to 8.8 min.", "BoltzTraP2, band interpolation and Boltzmann transport, 4 runs (11 atoms, 10 bands): from 2 s (69 irreducible k-points) to 9 s (1,332 irreducible k-points) on 4 vCPUs (AMD EPYC), summing to 16 s.", "BoltzTraP2, band interpolation and Boltzmann transport (11 atoms, 10 bands, 3,630 irreducible k-points): 81 s on 32 vCPUs (AMD EPYC).", "Together these used 3.1 vCPU-hours."]}}